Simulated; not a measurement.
{"formula": "Sc4Ga2O", "space_group": "I4/mmm", "property": "relaxed structure and formation energy", "method": {"name": "r²SCAN", "program": "dft", "known_error": "On alloys and other crystals with few anions or none in our tests, it missed measured formation enthalpies by 0.05 eV per atom and volumes by 1.5% on average. Its competing phases and elements may have used one too. Put on one zero, their energies agreed within 0.13 meV per atom in nine of ten, but about one magnetic run in fifty ended in another state."}, "notes": ["A learned potential took the relaxation's first steps, and DFT finished it. No distortion of lower symmetry was looked for, except any that an order of spins or orbitals brings, so the crystal may be unstable against one.", "The hull is built from a list of measured and predicted phases of these elements, in the same method. Most of those were relaxed by a learned potential and then loosely by DFT, which in a few left the potential's cell as it was.", "In our tests the cohesive energies of 22 transition metals missed by 0.4 eV per atom on average, and a compound carries its elements' errors in proportion.", "The states at the Fermi level are averaged over about 0.1 eV.", "A label such as Sc1 counts that element's sites, in the structure's order.", "The formation energy is relative to hcp Sc (ferromagnetic in r²SCAN, unlike the real metal; the moments lower it by about 40 meV per atom), α-Ga and O₂ molecules.", "Our list of phases has no other structure of this formula, so none was compared."], "values": {"formation_energy_eV_per_atom": -1.345, "energy_above_hull_meV_per_atom": 41, "cohesive_energy_eV_per_atom": 4.86, "band_gap_eV": 0.0, "states_at_fermi_level_per_eV_per_atom": 0.21, "unenhanced_sommerfeld_coefficient_mJ_per_K2_per_mol_of_atoms": 0.5, "density_g_per_cm3": 4.31, "volume_Å3_per_atom": 18.47, "magnetic_order": "none", "dimensions_of_bonding": 3, "is_polar": false, "nearest_neighbours_Å": {"Sc–O": 2.1, "Sc–Ga": 2.84}, "neighbours": {"Sc1": "2 O at 2.10 Å (180° apart), 4 Ga at 2.91 Å and 8 Sc (4 at 2.97 and 4 at 3.24 Å)", "Sc2": "1 O at 2.47 Å, 5 Ga (1 at 2.84 and 4 at 3.01 Å) and 4 Sc at 3.24 Å", "Ga": "9 Sc (1 at 2.84, 4 at 2.91 and 4 at 3.01 Å)", "O": "6 Sc (4 at 2.10 and 2 at 2.47 Å) [OSc₆ octahedron, uneven bonds]"}, "lowest_mixture_of_other_formulas": [{"formula": "Sc3Ga2", "space_group": "I4/mcm", "share_of_atoms": 0.571, "formation_energy_eV_per_atom": -0.643, "structure_is_from": "the Materials Project"}, {"formula": "Sc3GaO", "space_group": "Pm-3m", "share_of_atoms": 0.286, "formation_energy_eV_per_atom": -1.639, "structure_is_from": "OQMD"}, {"formula": "Sc2O3", "space_group": "Ia-3", "share_of_atoms": 0.143, "formation_energy_eV_per_atom": -3.857, "structure_is_from": "the Materials Project"}], "energy_above_that_mixture_meV_per_atom": 41}, "structure": {"cell": {"a": 4.204, "c": 14.628}, "sites": [["Sc", "4c", 0, 0.5, 0], ["Sc", "4e", 0, 0, 0.1686], ["Ga", "4e", 0, 0, 0.3624], ["O", "2a", 0, 0, 0]], "relaxed_in": "r²SCAN", "before_relaxation": {"source": "a calculated one from the Alexandria database", "space_group": "I4/mmm", "cell": {"a": 4.232, "c": 14.67}, "sites": [["Sc", "4c", 0, 0.5, 0], ["Sc", "4e", 0, 0, 0.1688], ["Ga", "4e", 0, 0, 0.3623], ["O", "2a", 0, 0, 0]]}}, "notes_on_the_results": {"notes": ["No lower state came from starting with parallel spins.", "It has no gap, as the valence and conduction bands overlap, by at least 0.38 eV."]}, "run_times": {"relaxation_and_ground_state": ["The learned potential PET-MAD, first guess at the structure, which DFT may not use (7 atoms): 14 s on 4 vCPUs (AMD EPYC).", "r²SCAN single point, 5 runs (7 atoms): from 6 s (243 k-points, light settings) to 13 s (800 k-points) on 4 vCPUs (AMD EPYC), summing to 48 s.", "r²SCAN relaxation (7 atoms, 400 k-points, 6 steps): 18 s on 4 vCPUs (AMD EPYC).", "r²SCAN single point with band energies, 3 runs (7 atoms, 400 k-points): from 9 s (bands at 23 k-points) to 16 s (bands at 172 k-points) on 4 vCPUs (AMD EPYC), summing to 34 s.", "r²SCAN single point with band energies (7 atoms, 400 k-points, bands at 546 k-points): 11 s on 16 vCPUs (AMD EPYC).", "Together these used 11 vCPU-minutes."]}}